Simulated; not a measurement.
{"series": "Films of MgCu4In (space group F-43m) with diffuse faces", "what_changes": "the face and the current's direction", "about": "These values are gathered from the members' own records, and the series may have further members that aren't given here. A pair of members is compared in the methods that have both. The methods disagree on it if two put it in opposite orders, each by more than any stated margin, and it's otherwise too close to tell if one is within that margin. Signs are counted likewise. A percentage is null where the mean size is within the margin. Agreement between methods doesn't show that they're right.", "quantities": [{"quantity": "the resistivity at 10 nm and 295 K, in µΩ cm", "methods_and_checks": ["Plane-wave PAW DFT, on perfect crystals, each at its functional's own 0 K lattice. Each film or square line is a flawless single crystal at 295 K, with the bulk's bands, and with walls that are assumed to scatter every electron diffusely. Grain boundaries, liners, surface states and confinement are left out, so the narrowest widths only show that model's limit. It's solved in the relaxation-time approximation, in which each state takes the transport time of the nearest patch of the Fermi surface in the bulk's full Boltzmann solution for scattering by phonons. A mean is over 192 evenly spread orientations, as for long grains in series. This model passed its lab check on elemental metals' films. With diffuse faces the main method differed from 16 measured rises in resistivity of thin single-crystal films, of 6 elemental metals and nearly all from one laboratory, by 39% on average (12 too low), where our limit for passing is 50%, and gave about half of the one magnet's. It differed from 12 less certain values by a factor of 1.5 on average. An earlier study of this model missed a stricter limit on more films. Lines are unchecked. No compound has a firm check. The indices count a conventional cell whose a, b and c are 6.99, 6.99 and 6.99 Å."], "members": [{"member": "(001), with the current along [110]", "r²SCAN": 12.3, "PBEsol": 12.1, "RPBE": 13.5, "r²SCAN with spin–orbit coupling": 12.4}, {"member": "(001), with the current at right angles to [110]", "r²SCAN": 12.3, "PBEsol": 12.1, "RPBE": 13.5, "r²SCAN with spin–orbit coupling": 12.4}, {"member": "(110), with the current along [1-10]", "r²SCAN": 13.4, "PBEsol": 13.2, "RPBE": 14.5, "r²SCAN with spin–orbit coupling": 13.5}, {"member": "(110), with the current at right angles to [1-10]", "r²SCAN": 14.4, "PBEsol": 14.2, "RPBE": 15.2, "r²SCAN with spin–orbit coupling": 14.5}, {"member": "(111), with the current along [10-1]", "r²SCAN": 12.5, "PBEsol": 12.2, "RPBE": 13.7, "r²SCAN with spin–orbit coupling": 12.6}, {"member": "(111), with the current at right angles to [10-1]", "r²SCAN": 12.5, "PBEsol": 12.2, "RPBE": 13.7, "r²SCAN with spin–orbit coupling": 12.6}], "agreement": {"margin": 0.1, "all methods": {"on_each_member's_sign": {"agree": 6, "disagree": 0}, "on_each_pair's_order": {"agree": 9, "disagree": 0, "too_close_to_tell": 6}}, "PBEsol against r²SCAN": {"on_each_member's_sign": {"agree": 6, "disagree": 0}, "on_each_pair's_order": {"agree": 9, "disagree": 0, "too_close_to_tell": 6}, "mean_difference": -0.233, "mean_absolute_difference_as_percent_of_the_mean_size": 1.8, "mean_absolute_difference_in_changes_between_members_as_percent_of_their_mean_size": 5.8}, "RPBE against r²SCAN": {"on_each_member's_sign": {"agree": 6, "disagree": 0}, "on_each_pair's_order": {"agree": 13, "disagree": 0, "too_close_to_tell": 2}, "mean_difference": 1.12, "mean_absolute_difference_as_percent_of_the_mean_size": 8.7, "mean_absolute_difference_in_changes_between_members_as_percent_of_their_mean_size": 16.7}, "r²SCAN with spin–orbit coupling against r²SCAN": {"on_each_member's_sign": {"agree": 6, "disagree": 0}, "on_each_pair's_order": {"agree": 13, "disagree": 0, "too_close_to_tell": 2}, "mean_difference": 0.1, "mean_absolute_difference_as_percent_of_the_mean_size": 0.8, "mean_absolute_difference_in_changes_between_members_as_percent_of_their_mean_size": 0.0}}}]}